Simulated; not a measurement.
{"formula": "Y2Au3Al5", "space_group": "Cmc2_1", "property": "Bader charges", "method": {"name": "r²SCAN, with Bader's analysis of the density", "program": "our DFT code", "known_error": "In our tests on over 100 crystals, our DFT code's and VASP's mean charges of an element differed by 0.01 e in the median, and by about 0.3 e at most, in perchlorates, where our DFT code's match a calculation with all the electrons."}, "notes": ["Sites are numbered by element in the order of the structure's list, and are given only where an element's atoms differ by 0.05 e or more.", "A Bader charge is not an oxidation state: in a salt it's usually smaller, and in an alloy it also counts how the atoms share the space.", "Our own script averages the atoms' charges, and gives any maximum of the density on a bond between two like atoms of a non-metal or metalloid to those atoms.", "Electrons between the atoms, as in an electride, count as an atom's unless the density has a maximum there.", "The values leave out spin–orbit coupling."], "values": {"mean_charges_e": {"Y": 1.65, "Au": -3.26, "Al": 1.29}, "charges_of_unlike_sites_e": {"Y1": 1.7, "Y2": 1.61, "Au1": -3.14, "Au2": -3.52, "Au3": -3.11, "Al1": 1.05, "Al2": 1.62, "Al3": 1.04, "Al4": 1.41, "Al5": 1.34}, "mean_basin_volumes_Å3": {"Y": 15.4, "Au": 34.6, "Al": 10.9}}, "structure": {"cell": {"a": 4.325, "b": 25.103, "c": 6.971}, "sites": [["Y", "4a", 0, 0.0186, 0], ["Y", "4a", 0, 0.3253, 0.0137], ["Au", "4a", 0, 0.1086, 0.7391], ["Au", "4a", 0, 0.2744, 0.5333], ["Au", "4a", 0, 0.4492, 0.7812], ["Al", "4a", 0, 0.102, 0.3538], ["Al", "4a", 0, 0.207, 0.8291], ["Al", "4a", 0, 0.2094, 0.2318], ["Al", "4a", 0, 0.3782, 0.4921], ["Al", "4a", 0, 0.4464, 0.1681]], "relaxed_in": "r²SCAN", "starting_structure": "a calculated one from the Alexandria database"}, "ground_state": {"method": "r²SCAN", "program": "our DFT code", "energy_above_hull_meV_per_atom": 18, "magnetic_order": "none"}, "notes_on_the_results": {"notes": ["The remaining notes are on the crystal's structure and ground state.", "Another structure of this formula, one from OQMD in space group Ibam, lies 11 meV per atom below the crystal."]}, "run_times": {"this_property": ["Our DFT code, r²SCAN single point with Bader charges (20 atoms, 288 k-points): 35 s on 16 vCPUs (Intel Xeon)."]}}